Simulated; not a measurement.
{"formula": "Rb3MgGe2Br9", "space_group": "P-3m1", "property": "spin–orbit splittings at the band edges", "method": {"name": "r²SCAN with spin–orbit coupling", "program": "dft", "known_error": "In our tests on 11 semiconductors with no atom heavier than tellurium, r²SCAN's split-off energies were typically 5% under the measured ones (in Carrier and Wei, arXiv:cond-mat/0403409), while its gaps are usually too narrow, and its spin splittings have had only one test against measurement (Sakano et al., arXiv:1205.3005)."}, "notes": ["The bands, and so the gap, were made self-consistent with spin–orbit coupling, with no atom moved.", "The crystal has an inversion, which with time reversal keeps every level twofold, so no band's spins are split.", "Coordinates of k are in the reciprocal axes of the conventional cell.", "The remaining notes are on the crystal's structure and ground state.", "The gap of a halide in r²SCAN+rVV10 is typically 25 to 35% too narrow, by our tests."], "structure": {"cell": {"a": 7.659, "c": 9.378}, "sites": [["Rb", "1a", 0, 0, 0], ["Rb", "2d", "1/3", "2/3", 0.3398], ["Mg", "1b", 0, 0, 0.5], ["Ge", "2d", "1/3", "2/3", 0.8323], ["Br", "3e", 0.5, 0, 0], ["Br", "6i", 0.1629, 0.8371, 0.663]], "relaxed_in": "r²SCAN+rVV10", "starting_structure": "a calculated one from the Alexandria database"}, "values": {"r²SCAN_gap_without_the_coupling_eV": 2.14, "r²SCAN_gap_with_the_coupling_eV": 2.11, "valence_top_at": "near k = (0.14, 0.09, 0.01)", "conduction_bottom_at": "Γ", "valence_spin_splitting_meV": 0, "valence_spin_splitting_coefficient_α_eV_Å": 0, "conduction_spin_splitting_meV": 0, "conduction_spin_splitting_coefficient_α_eV_Å": 0}, "ground_state": {"method": "r²SCAN+rVV10", "program": "dft", "energy_above_hull_meV_per_atom": 37, "magnetic_order": "none"}, "notes_on_the_results": {"notes": ["Without the coupling, neither edge is a threefold level that lies clear of the other bands, so no split-off energy is given."]}, "run_times": {"this_property": ["r²SCAN single point, 2 runs (15 atoms): 11 s (18 k-points) and 21 s (100 k-points) on 4 vCPUs (Intel Xeon).", "r²SCAN single point with band energies, 2 runs (15 atoms, 18 k-points): 23 s (bands at 25 k-points) and 23 s (bands at 24 k-points) on 4 vCPUs (Intel Xeon).", "r²SCAN+SOC single point with band energies (15 atoms, 18 k-points, with a search for the band edges over many further k-points): 10 s on 16 vCPUs (Intel Xeon).", "Together these used 7.9 vCPU-minutes."]}}